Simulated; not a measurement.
{"material": "amorphous Al₀.₉Lu₀.₁O₁.₅ on GaN", "family": "amorphous insulators on GaN and silicon carbide", "design": {"channel": "GaN", "host": "Al", "guest": "Lu", "share": 0.1, "nitrogen": 0}, "what": "one periodic stack of amorphous Al₀.₉Lu₀.₁O₁.₅ and GaN(0001), with two interfaces", "formula": "Al45Ga120Lu5H18N120O84", "method": "Quenched from the melt with the learned potential PET-MAD, and partly relaxed in r²SCAN with the channel's inner planes held. The barriers use this stack's line-up, HSE06 edges for the channel, and dielectric-dependent PBE0 edges for the vibrating glass. The channel is two mirrored halves, whose backs are capped with hydrogen and face each other across a gap.", "check_against_measurements": {"summary": "Barriers for holes were compared with 18 photoemission values from three groups, mostly of simple oxides on GaN. A change of insulator within one group's values was 0.63 eV off, against 1.03 eV for predicting no change, but among the metal oxides alone it was hardly better than predicting no change. Barriers for electrons failed the same check (1.6 eV off, no better than no change), and oxynitrides, the interface's own dipole and the other properties are unchecked.", "properties": {"barrier for holes": {"bar": "missed, with an error in a change of 0.63 eV, where 0.5 was allowed and predicting no change gives 1.03", "least_change_taken_as_resolved": "0.65 eV"}}, "failed": {"barrier for electrons": "an error in a change of 1.63 eV, against a bar of 0.50 and 1.60 for predicting no change"}}, "known_limit": "Against 12 measured cases on GaN and SiC, ten of this method's conduction edges were within about 0.8 eV, as often high as low. MgO's was about 3 eV too low, and that of an oxide of Al and Ti 1.5 eV too high. So a change in the barrier for electrons between insulators was no better than predicting none.", "caveats": ["By our own rule, a cell is partly crystallised if its cations' strongest Bragg peak is over half a perfect crystal's. Glassy ones have 0.15 to 0.4 of it, and some lie between.", "The hybrid's gaps of these glasses can miss those of real films by about 2 eV either way. Silica's is 9.9 eV against a measured 8.9 (Afanas'ev and Stesmans, 2000), and MgO's barriers on GaN are 2.3 eV for holes and 0.1 for electrons, against a measured 1.2 and 2.8 (Supardan and colleagues, 2019)."], "against_photoemission": "This very pair wasn't compared. In the check's Al₂O₃ on GaN, the insulator's conduction edge over the channel's valence edge is 0.13 eV above the median of 3 series of measurements (whose values span 0.8 eV), and the barrier for holes is within 0.1 eV of the median of 2 series of measurements (whose values span 0.8 eV). This design may miss by another amount.", "quench_ps": 13.8, "partly_crystallised": false, "strongest_bragg_peak_of_the_cations": 0.193, "barriers_ev": {"electrons": 1.608, "holes": 2.081}, "r2scan_gap_at_one_k_point_ev": 1.793, "largest_force_left_ev_angstrom": 0.058, "structure_from_learned_potential": {"lattice_angstrom": [[9.567, 5.524, 0.0], [-9.567, 5.524, 0.0], [0.0, 0.0, 46.458]], "sites_fractional": [["Ga", 0.006, 0.4977, 0.6059], ["Ga", 0.1688, 0.8286, 0.6047], ["Ga", 0.0046, 0.9997, 0.606], ["Ga", 0.1712, 0.3317, 0.605], ["Ga", 0.3353, 0.6672, 0.604], ["Ga", 0.334, 0.1635, 0.6056], ["Ga", 0.5044, 0.5031, 0.6027], ["Ga", 0.6691, 0.8334, 0.6015], ["Ga", 0.5013, 0.9988, 0.6069], ["Ga", 0.6666, 0.3316, 0.5973], ["Ga", 0.8347, 0.6696, 0.6042], ["Ga", 0.8361, 0.1629, 0.605], ["N", 0.1675, 0.6632, 0.5901], ["N", 0.3346, 0.9976, 0.5916], ["N", 0.1693, 0.1662, 0.5904], ["N", 0.3353, 0.5007, 0.5905], ["N", 0.5001, 0.8335, 0.5895], ["N", 0.5018, 0.3341, 0.5891], ["N", 0.6699, 0.6655, 0.5889], ["N", 0.8379, 0.9987, 0.59], ["N", 0.6677, 0.1647, 0.5907], ["N", 0.8377, 0.5, 0.5922], ["N", 0.0035, 0.8309, 0.5902], ["N", 0.0044, 0.333, 0.5907], ["Ga", 0.1669, 0.6665, 0.5483], ["Ga", 0.3336, 0.9997, 0.5491], ["Ga", 0.1666, 0.1663, 0.5487], ["Ga", 0.3328, 0.5, 0.5483], ["Ga", 0.4994, 0.8333, 0.5481], ["Ga", 0.4984, 0.3331, 0.5472], ["Ga", 0.6672, 0.6665, 0.5475], ["Ga", 0.835, 0.0001, 0.5483], ["Ga", 0.6666, 0.164, 0.5479], ["Ga", 0.836, 0.502, 0.5481], ["Ga", 0.001, 0.8339, 0.5485], ["Ga", 0.0011, 0.3334, 0.5488], ["N", 0.0, 0.5, 0.5343], ["N", 0.1667, 0.8333, 0.5343], ["N", 0.0, 0.0, 0.5343], ["N", 0.1667, 0.3333, 0.5343], ["N", 0.3333, 0.6667, 0.5343], ["N", 0.3333, 0.1667, 0.5343], ["N", 0.5, 0.5, 0.5343], ["N", 0.6667, 0.8333, 0.5343], ["N", 0.5, 0.0, 0.5343], ["N", 0.6667, 0.3333, 0.5343], ["N", 0.8333, 0.6667, 0.5343], ["N", 0.8333, 0.1667, 0.5343], ["Ga", 0.0, 0.5, 0.4921], ["Ga", 0.1667, 0.8333, 0.4921], ["Ga", 0.0, 0.0, 0.4921], ["Ga", 0.1667, 0.3333, 0.4921], ["Ga", 0.3333, 0.6667, 0.4921], ["Ga", 0.3333, 0.1667, 0.4921], ["Ga", 0.5, 0.5, 0.4921], ["Ga", 0.6667, 0.8333, 0.4921], ["Ga", 0.5, 0.0, 0.4921], ["Ga", 0.6667, 0.3333, 0.4921], ["Ga", 0.8333, 0.6667, 0.4921], ["Ga", 0.8333, 0.1667, 0.4921], ["N", 0.1667, 0.6667, 0.4783], ["N", 0.3333, 1.0, 0.4783], ["N", 0.1667, 0.1667, 0.4783], ["N", 0.3333, 0.5, 0.4783], ["N", 0.5, 0.8333, 0.4783], ["N", 0.5, 0.3333, 0.4783], ["N", 0.6667, 0.6667, 0.4783], ["N", 0.8333, 1.0, 0.4783], ["N", 0.6667, 0.1667, 0.4783], ["N", 0.8333, 0.5, 0.4783], ["N", 0.0, 0.8333, 0.4783], ["N", 1.0, 0.3333, 0.4783], ["Ga", 0.1667, 0.6667, 0.4362], ["Ga", 0.3333, 1.0, 0.4362], ["Ga", 0.1667, 0.1667, 0.4362], ["Ga", 0.3333, 0.5, 0.4362], ["Ga", 0.5, 0.8333, 0.4362], ["Ga", 0.5, 0.3333, 0.4362], ["Ga", 0.6667, 0.6667, 0.4362], ["Ga", 0.8333, 1.0, 0.4362], ["Ga", 0.6667, 0.1667, 0.4362], ["Ga", 0.8333, 0.5, 0.4362], ["Ga", 0.0, 0.8333, 0.4362], ["Ga", 1.0, 0.3333, 0.4362], ["N", 0.0, 0.5, 0.4224], ["N", 0.1667, 0.8333, 0.4224], ["N", 0.0, 0.0, 0.4224], ["N", 0.1667, 0.3333, 0.4224], ["N", 0.3333, 0.6667, 0.4224], ["N", 0.3333, 0.1667, 0.4224], ["N", 0.5, 0.5, 0.4224], ["N", 0.6667, 0.8333, 0.4224], ["N", 0.5, 0.0, 0.4224], ["N", 0.6667, 0.3333, 0.4224], ["N", 0.8333, 0.6667, 0.4224], ["N", 0.8333, 0.1667, 0.4224], ["Ga", 0.0, 0.5, 0.3803], ["Ga", 0.1667, 0.8333, 0.3803], ["Ga", 0.0, 0.0, 0.3803], ["Ga", 0.1667, 0.3333, 0.3803], ["Ga", 0.3333, 0.6667, 0.3803], ["Ga", 0.3333, 0.1667, 0.3803], ["Ga", 0.5, 0.5, 0.3803], ["Ga", 0.6667, 0.8333, 0.3803], ["Ga", 0.5, 0.0, 0.3803], ["Ga", 0.6667, 0.3333, 0.3803], ["Ga", 0.8333, 0.6667, 0.3803], ["Ga", 0.8333, 0.1667, 0.3803], ["N", 0.1667, 0.6667, 0.3665], ["N", 0.3333, 1.0, 0.3665], ["N", 0.1667, 0.1667, 0.3665], ["N", 0.3333, 0.5, 0.3665], ["N", 0.5, 0.8333, 0.3665], ["N", 0.5, 0.3333, 0.3665], ["N", 0.6667, 0.6667, 0.3665], ["N", 0.8333, 1.0, 0.3665], ["N", 0.6667, 0.1667, 0.3665], ["N", 0.8333, 0.5, 0.3665], ["N", 0.0, 0.8333, 0.3665], ["N", 1.0, 0.3333, 0.3665], ["H", 0.3333, 1.0, 0.3446], ["H", 0.1667, 0.1667, 0.3446], ["H", 0.3333, 0.5, 0.3446], ["H", 0.5, 0.8333, 0.3446], ["H", 0.6667, 0.6667, 0.3446], ["H", 0.6667, 0.1667, 0.3446], ["H", 0.8333, 0.5, 0.3446], ["H", 0.0, 0.8333, 0.3446], ["H", 1.0, 0.3333, 0.3446], ["Ga", 0.0036, 0.5076, 0.0012], ["Ga", 0.1681, 0.8382, 0.0027], ["Ga", 0.0033, 0.0054, 0.0003], ["Ga", 0.1704, 0.3368, 0.9979], ["Ga", 0.3349, 0.6675, 0.9995], ["Ga", 0.3381, 0.171, 0.001], ["Ga", 0.5123, 0.5076, 0.001], ["Ga", 0.6787, 0.8359, 0.9992], ["Ga", 0.5027, 0.9982, 0.9996], ["Ga", 0.6714, 0.337, 0.9998], ["Ga", 0.8395, 0.6703, 0.006], ["Ga", 0.8352, 0.1701, 0.999], ["N", 0.1715, 0.6713, 0.0151], ["N", 0.3393, 0.0042, 0.0138], ["N", 0.1718, 0.1728, 0.0137], ["N", 0.3392, 0.5022, 0.0122], ["N", 0.5067, 0.8324, 0.0125], ["N", 0.5065, 0.3374, 0.0141], ["N", 0.6714, 0.672, 0.0159], ["N", 0.8361, 0.0064, 0.0138], ["N", 0.6678, 0.1678, 0.0126], ["N", 0.8342, 0.4974, 0.0156], ["N", 0.0061, 0.8432, 0.016], ["N", 0.0027, 0.3365, 0.0124], ["Ga", 0.1675, 0.667, 0.0564], ["Ga", 0.3346, 0.0009, 0.056], ["Ga", 0.1672, 0.1677, 0.0556], ["Ga", 0.3337, 0.5, 0.0552], ["Ga", 0.5011, 0.8328, 0.0552], ["Ga", 0.5012, 0.334, 0.056], ["Ga", 0.6662, 0.6676, 0.057], ["Ga", 0.8335, 0.0007, 0.0557], ["Ga", 0.667, 0.1667, 0.0554], ["Ga", 0.8332, 0.4983, 0.0569], ["Ga", 0.0017, 0.836, 0.0571], ["Ga", 0.0005, 0.3332, 0.0552], ["N", 0.0, 0.5, 0.0697], ["N", 0.1667, 0.8333, 0.0697], ["N", 0.0, 0.0, 0.0697], ["N", 0.1667, 0.3333, 0.0697], ["N", 0.3333, 0.6667, 0.0697], ["N", 0.3333, 0.1667, 0.0697], ["N", 0.5, 0.5, 0.0697], ["N", 0.6667, 0.8333, 0.0697], ["N", 0.5, 0.0, 0.0697], ["N", 0.6667, 0.3333, 0.0697], ["N", 0.8333, 0.6667, 0.0697], ["N", 0.8333, 0.1667, 0.0697], ["Ga", 0.0, 0.5, 0.1118], ["Ga", 0.1667, 0.8333, 0.1118], ["Ga", 0.0, 0.0, 0.1118], ["Ga", 0.1667, 0.3333, 0.1118], ["Ga", 0.3333, 0.6667, 0.1118], ["Ga", 0.3333, 0.1667, 0.1118], ["Ga", 0.5, 0.5, 0.1118], ["Ga", 0.6667, 0.8333, 0.1118], ["Ga", 0.5, 0.0, 0.1118], ["Ga", 0.6667, 0.3333, 0.1118], ["Ga", 0.8333, 0.6667, 0.1118], ["Ga", 0.8333, 0.1667, 0.1118], ["N", 0.1667, 0.6667, 0.1256], ["N", 0.3333, 1.0, 0.1256], ["N", 0.1667, 0.1667, 0.1256], ["N", 0.3333, 0.5, 0.1256], ["N", 0.5, 0.8333, 0.1256], ["N", 0.5, 0.3333, 0.1256], ["N", 0.6667, 0.6667, 0.1256], ["N", 0.8333, 1.0, 0.1256], ["N", 0.6667, 0.1667, 0.1256], ["N", 0.8333, 0.5, 0.1256], ["N", 0.0, 0.8333, 0.1256], ["N", 1.0, 0.3333, 0.1256], ["Ga", 0.1667, 0.6667, 0.1677], ["Ga", 0.3333, 1.0, 0.1677], ["Ga", 0.1667, 0.1667, 0.1677], ["Ga", 0.3333, 0.5, 0.1677], ["Ga", 0.5, 0.8333, 0.1677], ["Ga", 0.5, 0.3333, 0.1677], ["Ga", 0.6667, 0.6667, 0.1677], ["Ga", 0.8333, 1.0, 0.1677], ["Ga", 0.6667, 0.1667, 0.1677], ["Ga", 0.8333, 0.5, 0.1677], ["Ga", 0.0, 0.8333, 0.1677], ["Ga", 1.0, 0.3333, 0.1677], ["N", 0.0, 0.5, 0.1815], ["N", 0.1667, 0.8333, 0.1815], ["N", 0.0, 0.0, 0.1815], ["N", 0.1667, 0.3333, 0.1815], ["N", 0.3333, 0.6667, 0.1815], ["N", 0.3333, 0.1667, 0.1815], ["N", 0.5, 0.5, 0.1815], ["N", 0.6667, 0.8333, 0.1815], ["N", 0.5, 0.0, 0.1815], ["N", 0.6667, 0.3333, 0.1815], ["N", 0.8333, 0.6667, 0.1815], ["N", 0.8333, 0.1667, 0.1815], ["Ga", 0.0, 0.5, 0.2236], ["Ga", 0.1667, 0.8333, 0.2236], ["Ga", 0.0, 0.0, 0.2236], ["Ga", 0.1667, 0.3333, 0.2236], ["Ga", 0.3333, 0.6667, 0.2236], ["Ga", 0.3333, 0.1667, 0.2236], ["Ga", 0.5, 0.5, 0.2236], ["Ga", 0.6667, 0.8333, 0.2236], ["Ga", 0.5, 0.0, 0.2236], ["Ga", 0.6667, 0.3333, 0.2236], ["Ga", 0.8333, 0.6667, 0.2236], ["Ga", 0.8333, 0.1667, 0.2236], ["N", 0.1667, 0.6667, 0.2374], ["N", 0.3333, 1.0, 0.2374], ["N", 0.1667, 0.1667, 0.2374], ["N", 0.3333, 0.5, 0.2374], ["N", 0.5, 0.8333, 0.2374], ["N", 0.5, 0.3333, 0.2374], ["N", 0.6667, 0.6667, 0.2374], ["N", 0.8333, 1.0, 0.2374], ["N", 0.6667, 0.1667, 0.2374], ["N", 0.8333, 0.5, 0.2374], ["N", 0.0, 0.8333, 0.2374], ["N", 1.0, 0.3333, 0.2374], ["H", 0.3333, 1.0, 0.2593], ["H", 0.1667, 0.1667, 0.2593], ["H", 0.3333, 0.5, 0.2593], ["H", 0.5, 0.8333, 0.2593], ["H", 0.6667, 0.6667, 0.2593], ["H", 0.6667, 0.1667, 0.2593], ["H", 0.8333, 0.5, 0.2593], ["H", 0.0, 0.8333, 0.2593], ["H", 1.0, 0.3333, 0.2593], ["Lu", 0.1803, 0.1907, 0.9339], ["Al", 0.1791, 0.5454, 0.7342], ["O", 0.3313, 0.2774, 0.8351], ["Lu", 0.6537, 0.6645, 0.6688], ["O", 0.8858, 0.2965, 0.8068], ["O", 0.197, 0.3369, 0.6455], ["Al", 0.2549, 0.9718, 0.7857], ["Al", 0.1649, 0.1631, 0.8209], ["O", 0.9958, 0.9338, 0.7395], ["O", 0.0053, 0.0434, 0.9619], ["O", 0.5089, 0.5083, 0.8633], ["O", 0.1711, 0.0773, 0.7895], ["O", 0.1368, 0.7826, 0.6448], ["Lu", 0.5802, 0.9636, 0.775], ["Al", 0.7641, 0.2707, 0.9361], ["O", 0.001, 0.5317, 0.9622], ["Al", 0.8103, 0.8338, 0.7451], ["Al", 0.9993, 0.6825, 0.9457], ["O", 0.657, 0.3207, 0.9573], ["O", 0.3885, 0.8802, 0.9124], ["O", 0.7645, 0.7253, 0.7751], ["Al", 0.4358, 0.4763, 0.8264], ["Al", 0.7912, 0.6292, 0.801], ["O", 0.5371, 0.7759, 0.6892], ["O", 0.1618, 0.8315, 0.9627], ["O", 0.2618, 0.2, 0.7388], ["O", 0.4288, 0.8239, 0.8082], ["O", 0.6887, 0.9435, 0.9171], ["O", 0.8072, 0.1556, 0.9574], ["O", 0.6228, 0.8223, 0.8589], ["O", 0.9902, 0.164, 0.7613], ["O", 0.2856, 0.7473, 0.8616], ["O", 0.5006, 0.4991, 0.6426], ["O", 0.0294, 0.9819, 0.6438], ["Al", 0.0759, 0.8633, 0.8379], ["O", 0.077, 0.8034, 0.8736], ["Al", 0.844, 0.637, 0.7088], ["O", 0.5119, 0.9812, 0.6452], ["O", 0.1992, 0.6264, 0.7718], ["O", 0.3548, 0.2058, 0.9618], ["Al", 0.3559, 0.3403, 0.6553], ["O", 0.2409, 0.9094, 0.8211], ["Al", 0.689, 0.8214, 0.8919], ["O", 0.0364, 0.4983, 0.6459], ["Al", 0.6349, 0.4553, 0.8555], ["O", 0.6154, 0.6622, 0.9122], ["O", 0.4188, 0.0385, 0.7699], ["Lu", 0.1376, 0.4983, 0.9333], ["Al", 0.2706, 0.3354, 0.7192], ["O", 0.1421, 0.7015, 0.9185], ["O", 0.1268, 0.8303, 0.7676], ["O", 0.7503, 0.7294, 0.7139], ["O", 0.6373, 0.8048, 0.64], ["O", 0.9721, 0.1088, 0.9128], ["Al", 0.3427, 0.1763, 0.8677], ["O", 0.3468, 0.0129, 0.8703], ["O", 0.5708, 0.0296, 0.847], ["Al", 0.4756, 0.5741, 0.7547], ["Al", 0.0849, 0.8417, 0.7263], ["Al", 0.6114, 0.1686, 0.8714], ["O", 0.0574, 0.2345, 0.8192], ["O", 0.7372, 0.2132, 0.759], ["Al", 0.386, 0.8993, 0.8389], ["O", 0.2563, 0.9421, 0.7169], ["O", 0.5363, 0.2771, 0.8669], ["Al", 0.7293, 0.6777, 0.9446], ["Al", 0.8616, 0.3705, 0.7756], ["O", 0.8364, 0.227, 0.7049], ["Al", 0.2411, 0.8339, 0.8888], ["Al", 0.9391, 0.2814, 0.8431], ["Al", 0.3371, 0.644, 0.7979], ["O", 0.5759, 0.5198, 0.9624], ["O", 0.6317, 0.5003, 0.8193], ["Al", 0.4116, 0.0539, 0.7312], ["O", 0.7864, 0.2862, 0.8602], ["Al", 0.5496, 0.3861, 0.7122], ["O", 0.6318, 0.1549, 0.9103], ["Al", 0.172, 0.6532, 0.6625], ["Al", 0.2995, 0.8131, 0.9459], ["Al", 0.9133, 0.1581, 0.7946], ["Al", 0.6813, 0.1813, 0.722], ["Al", 0.0067, 0.8254, 0.6559], ["O", 0.001, 0.4143, 0.7488], ["O", 0.8551, 0.1681, 0.6429], ["O", 0.805, 0.5365, 0.8722], ["O", 0.333, 0.6904, 0.6448], ["Al", 0.899, 0.7219, 0.883], ["O", 0.9662, 0.6485, 0.735], ["O", 0.1954, 0.1484, 0.8886], ["O", 0.8651, 0.8639, 0.8835], ["O", 0.3678, 0.2014, 0.643], ["Al", 0.4547, 0.517, 0.8988], ["O", 0.4762, 0.9598, 0.9603], ["Al", 0.8924, 0.4382, 0.8796], ["O", 0.7534, 0.0106, 0.8046], ["O", 0.1685, 0.3527, 0.9577], ["Al", 0.1063, 0.0952, 0.7551], ["O", 0.3029, 0.4894, 0.7379], ["O", 0.5377, 0.4703, 0.7423], ["O", 0.4279, 0.3641, 0.9162], ["O", 0.8349, 0.6924, 0.644], ["O", 0.3042, 0.541, 0.8322], ["O", 0.3979, 0.368, 0.6927], ["O", 0.1698, 0.602, 0.6994], ["O", 0.8752, 0.1045, 0.8581], ["Al", 0.9593, 0.2511, 0.7314], ["Lu", 0.0067, 0.3103, 0.667], ["Al", 0.505, 0.8294, 0.6555], ["O", 0.5458, 0.2241, 0.7186], ["Al", 0.5091, 0.3484, 0.9474], ["O", 0.993, 0.7796, 0.6921], ["O", 0.3039, 0.6658, 0.9599], ["O", 0.9139, 0.7318, 0.8276], ["O", 0.8602, 0.6758, 0.968], ["O", 0.8855, 0.5352, 0.7869], ["Al", 0.996, 0.0519, 0.8778], ["Al", 0.5575, 0.9841, 0.9256], ["Al", 0.0456, 0.6508, 0.7683], ["O", 0.0734, 0.0202, 0.8442], ["O", 0.0982, 0.2864, 0.7083], ["O", 0.0476, 0.4517, 0.8626], ["O", 0.546, 0.9986, 0.7259], ["O", 0.7043, 0.4921, 0.6932], ["O", 0.2963, 0.527, 0.8964], ["O", 0.7388, 0.8375, 0.9608], ["Al", 0.2384, 0.5688, 0.8637], ["O", 0.4324, 0.5508, 0.7916], ["O", 0.9043, 0.3942, 0.9151], ["Al", 0.5808, 0.8546, 0.7218], ["Al", 0.7066, 0.9807, 0.8418], ["Al", 0.8499, 0.0194, 0.9415], ["O", 0.4931, 0.7478, 0.7526], ["O", 0.8755, 0.6852, 0.9198], ["O", 0.7379, 0.945, 0.7421]]}, "structure_after_r2scan": {"lattice_angstrom": [[9.567, 5.524, 0.0], [-9.567, 5.524, 0.0], [0.0, 0.0, 46.458]], "sites_fractional": [["Ga", 0.0025, 0.4957, 0.605], ["Ga", 0.1652, 0.8264, 0.6047], ["Ga", 0.0021, 0.9976, 0.6058], ["Ga", 0.1665, 0.3294, 0.6047], ["Ga", 0.3315, 0.665, 0.6036], ["Ga", 0.3305, 0.1616, 0.6051], ["Ga", 0.5002, 0.5001, 0.6028], ["Ga", 0.6658, 0.8312, 0.6015], ["Ga", 0.4986, 0.9969, 0.6064], ["Ga", 0.6642, 0.3297, 0.5976], ["Ga", 0.8311, 0.6675, 0.604], ["Ga", 0.8333, 0.161, 0.6045], ["N", 0.1648, 0.6621, 0.5899], ["N", 0.3315, 0.9954, 0.5915], ["N", 0.1659, 0.1644, 0.5901], ["N", 0.3318, 0.4986, 0.5904], ["N", 0.497, 0.8312, 0.5893], ["N", 0.4994, 0.3322, 0.5892], ["N", 0.666, 0.663, 0.5889], ["N", 0.8351, 0.9962, 0.59], ["N", 0.665, 0.1629, 0.5905], ["N", 0.8346, 0.4986, 0.5918], ["N", 0.0007, 0.8288, 0.59], ["N", 0.001, 0.331, 0.5902], ["Ga", 0.1668, 0.6666, 0.5482], ["Ga", 0.333, 0.9992, 0.5491], ["Ga", 0.1661, 0.1662, 0.5486], ["Ga", 0.3324, 0.4999, 0.5483], ["Ga", 0.4991, 0.8331, 0.548], ["Ga", 0.4982, 0.333, 0.5473], ["Ga", 0.6667, 0.6663, 0.5476], ["Ga", 0.8347, 0.9997, 0.5484], ["Ga", 0.6662, 0.1639, 0.5479], ["Ga", 0.8355, 0.5018, 0.5481], ["Ga", 0.0008, 0.8338, 0.5485], ["Ga", 0.0008, 0.3332, 0.5486], ["N", 0.0, 0.5, 0.5343], ["N", 0.1667, 0.8333, 0.5343], ["N", 0.0, 0.0, 0.5343], ["N", 0.1667, 0.3333, 0.5343], ["N", 0.3333, 0.6667, 0.5343], ["N", 0.3333, 0.1667, 0.5343], ["N", 0.5, 0.5, 0.5343], ["N", 0.6667, 0.8333, 0.5343], ["N", 0.5, 0.0, 0.5343], ["N", 0.6667, 0.3333, 0.5343], ["N", 0.8333, 0.6667, 0.5343], ["N", 0.8333, 0.1667, 0.5343], ["Ga", 0.0, 0.5, 0.4921], ["Ga", 0.1667, 0.8333, 0.4921], ["Ga", 0.0, 0.0, 0.4921], ["Ga", 0.1667, 0.3333, 0.4921], ["Ga", 0.3333, 0.6667, 0.4921], ["Ga", 0.3333, 0.1667, 0.4921], ["Ga", 0.5, 0.5, 0.4921], ["Ga", 0.6667, 0.8333, 0.4921], ["Ga", 0.5, 0.0, 0.4921], ["Ga", 0.6667, 0.3333, 0.4921], ["Ga", 0.8333, 0.6667, 0.4921], ["Ga", 0.8333, 0.1667, 0.4921], ["N", 0.1667, 0.6667, 0.4783], ["N", 0.3333, 1.0, 0.4783], ["N", 0.1667, 0.1667, 0.4783], ["N", 0.3333, 0.5, 0.4783], ["N", 0.5, 0.8333, 0.4783], ["N", 0.5, 0.3333, 0.4783], ["N", 0.6667, 0.6667, 0.4783], ["N", 0.8333, 1.0, 0.4783], ["N", 0.6667, 0.1667, 0.4783], ["N", 0.8333, 0.5, 0.4783], ["N", 0.0, 0.8333, 0.4783], ["N", 1.0, 0.3333, 0.4783], ["Ga", 0.1667, 0.6667, 0.4362], ["Ga", 0.3333, 1.0, 0.4362], ["Ga", 0.1667, 0.1667, 0.4362], ["Ga", 0.3333, 0.5, 0.4362], ["Ga", 0.5, 0.8333, 0.4362], ["Ga", 0.5, 0.3333, 0.4362], ["Ga", 0.6667, 0.6667, 0.4362], ["Ga", 0.8333, 1.0, 0.4362], ["Ga", 0.6667, 0.1667, 0.4362], ["Ga", 0.8333, 0.5, 0.4362], ["Ga", 0.0, 0.8333, 0.4362], ["Ga", 1.0, 0.3333, 0.4362], ["N", 0.0, 0.5, 0.4224], ["N", 0.1667, 0.8333, 0.4224], ["N", 0.0, 0.0, 0.4224], ["N", 0.1667, 0.3333, 0.4224], ["N", 0.3333, 0.6667, 0.4224], ["N", 0.3333, 0.1667, 0.4224], ["N", 0.5, 0.5, 0.4224], ["N", 0.6667, 0.8333, 0.4224], ["N", 0.5, 0.0, 0.4224], ["N", 0.6667, 0.3333, 0.4224], ["N", 0.8333, 0.6667, 0.4224], ["N", 0.8333, 0.1667, 0.4224], ["Ga", 0.0, 0.5, 0.3803], ["Ga", 0.1667, 0.8333, 0.3803], ["Ga", 0.0, 0.0, 0.3803], ["Ga", 0.1667, 0.3333, 0.3803], ["Ga", 0.3333, 0.6667, 0.3803], ["Ga", 0.3333, 0.1667, 0.3803], ["Ga", 0.5, 0.5, 0.3803], ["Ga", 0.6667, 0.8333, 0.3803], ["Ga", 0.5, 0.0, 0.3803], ["Ga", 0.6667, 0.3333, 0.3803], ["Ga", 0.8333, 0.6667, 0.3803], ["Ga", 0.8333, 0.1667, 0.3803], ["N", 0.1667, 0.6667, 0.3665], ["N", 0.3333, 1.0, 0.3665], ["N", 0.1667, 0.1667, 0.3665], ["N", 0.3333, 0.5, 0.3665], ["N", 0.5, 0.8333, 0.3665], ["N", 0.5, 0.3333, 0.3665], ["N", 0.6667, 0.6667, 0.3665], ["N", 0.8333, 1.0, 0.3665], ["N", 0.6667, 0.1667, 0.3665], ["N", 0.8333, 0.5, 0.3665], ["N", 0.0, 0.8333, 0.3665], ["N", 1.0, 0.3333, 0.3665], ["H", 0.3333, 1.0, 0.3446], ["H", 0.1667, 0.1667, 0.3446], ["H", 0.3333, 0.5, 0.3446], ["H", 0.5, 0.8333, 0.3446], ["H", 0.6667, 0.6667, 0.3446], ["H", 0.6667, 0.1667, 0.3446], ["H", 0.8333, 0.5, 0.3446], ["H", 0.0, 0.8333, 0.3446], ["H", 1.0, 0.3333, 0.3446], ["Ga", 0.0, 0.5073, 0.001], ["Ga", 0.1643, 0.8376, 0.0023], ["Ga", 0.9995, 0.0052, 0.9998], ["Ga", 0.167, 0.3366, 0.9975], ["Ga", 0.3313, 0.6675, 0.9988], ["Ga", 0.3339, 0.17, 0.0008], ["Ga", 0.509, 0.5074, 0.0009], ["Ga", 0.6751, 0.8355, 0.9989], ["Ga", 0.4987, 0.9976, 0.9991], ["Ga", 0.6675, 0.3364, 0.9995], ["Ga", 0.8362, 0.6701, 0.0059], ["Ga", 0.8315, 0.1696, 0.9987], ["N", 0.1685, 0.6711, 0.0149], ["N", 0.3359, 0.0036, 0.0136], ["N", 0.1681, 0.1725, 0.0135], ["N", 0.3361, 0.5023, 0.012], ["N", 0.5034, 0.8322, 0.0123], ["N", 0.5031, 0.3368, 0.0139], ["N", 0.6683, 0.6719, 0.0158], ["N", 0.8326, 0.0061, 0.0137], ["N", 0.6643, 0.1674, 0.0124], ["N", 0.8306, 0.4969, 0.0155], ["N", 0.003, 0.8432, 0.0158], ["N", 0.9996, 0.3362, 0.0122], ["Ga", 0.1672, 0.6671, 0.0563], ["Ga", 0.3341, 0.0008, 0.0558], ["Ga", 0.1667, 0.1677, 0.0555], ["Ga", 0.3332, 0.5001, 0.055], ["Ga", 0.5007, 0.8327, 0.055], ["Ga", 0.5009, 0.3339, 0.0559], ["Ga", 0.6659, 0.6677, 0.0569], ["Ga", 0.833, 0.0007, 0.0556], ["Ga", 0.6664, 0.1667, 0.0553], ["Ga", 0.8327, 0.4982, 0.0568], ["Ga", 0.0015, 0.836, 0.057], ["Ga", 0.0001, 0.3332, 0.055], ["N", 0.0, 0.5, 0.0697], ["N", 0.1667, 0.8333, 0.0697], ["N", 0.0, 0.0, 0.0697], ["N", 0.1667, 0.3333, 0.0697], ["N", 0.3333, 0.6667, 0.0697], ["N", 0.3333, 0.1667, 0.0697], ["N", 0.5, 0.5, 0.0697], ["N", 0.6667, 0.8333, 0.0697], ["N", 0.5, 0.0, 0.0697], ["N", 0.6667, 0.3333, 0.0697], ["N", 0.8333, 0.6667, 0.0697], ["N", 0.8333, 0.1667, 0.0697], ["Ga", 0.0, 0.5, 0.1118], ["Ga", 0.1667, 0.8333, 0.1118], ["Ga", 0.0, 0.0, 0.1118], ["Ga", 0.1667, 0.3333, 0.1118], ["Ga", 0.3333, 0.6667, 0.1118], ["Ga", 0.3333, 0.1667, 0.1118], ["Ga", 0.5, 0.5, 0.1118], ["Ga", 0.6667, 0.8333, 0.1118], ["Ga", 0.5, 0.0, 0.1118], ["Ga", 0.6667, 0.3333, 0.1118], ["Ga", 0.8333, 0.6667, 0.1118], ["Ga", 0.8333, 0.1667, 0.1118], ["N", 0.1667, 0.6667, 0.1256], ["N", 0.3333, 1.0, 0.1256], ["N", 0.1667, 0.1667, 0.1256], ["N", 0.3333, 0.5, 0.1256], ["N", 0.5, 0.8333, 0.1256], ["N", 0.5, 0.3333, 0.1256], ["N", 0.6667, 0.6667, 0.1256], ["N", 0.8333, 1.0, 0.1256], ["N", 0.6667, 0.1667, 0.1256], ["N", 0.8333, 0.5, 0.1256], ["N", 0.0, 0.8333, 0.1256], ["N", 1.0, 0.3333, 0.1256], ["Ga", 0.1667, 0.6667, 0.1677], ["Ga", 0.3333, 1.0, 0.1677], ["Ga", 0.1667, 0.1667, 0.1677], ["Ga", 0.3333, 0.5, 0.1677], ["Ga", 0.5, 0.8333, 0.1677], ["Ga", 0.5, 0.3333, 0.1677], ["Ga", 0.6667, 0.6667, 0.1677], ["Ga", 0.8333, 1.0, 0.1677], ["Ga", 0.6667, 0.1667, 0.1677], ["Ga", 0.8333, 0.5, 0.1677], ["Ga", 0.0, 0.8333, 0.1677], ["Ga", 1.0, 0.3333, 0.1677], ["N", 0.0, 0.5, 0.1815], ["N", 0.1667, 0.8333, 0.1815], ["N", 0.0, 0.0, 0.1815], ["N", 0.1667, 0.3333, 0.1815], ["N", 0.3333, 0.6667, 0.1815], ["N", 0.3333, 0.1667, 0.1815], ["N", 0.5, 0.5, 0.1815], ["N", 0.6667, 0.8333, 0.1815], ["N", 0.5, 0.0, 0.1815], ["N", 0.6667, 0.3333, 0.1815], ["N", 0.8333, 0.6667, 0.1815], ["N", 0.8333, 0.1667, 0.1815], ["Ga", 0.0, 0.5, 0.2236], ["Ga", 0.1667, 0.8333, 0.2236], ["Ga", 0.0, 0.0, 0.2236], ["Ga", 0.1667, 0.3333, 0.2236], ["Ga", 0.3333, 0.6667, 0.2236], ["Ga", 0.3333, 0.1667, 0.2236], ["Ga", 0.5, 0.5, 0.2236], ["Ga", 0.6667, 0.8333, 0.2236], ["Ga", 0.5, 0.0, 0.2236], ["Ga", 0.6667, 0.3333, 0.2236], ["Ga", 0.8333, 0.6667, 0.2236], ["Ga", 0.8333, 0.1667, 0.2236], ["N", 0.1667, 0.6667, 0.2374], ["N", 0.3333, 1.0, 0.2374], ["N", 0.1667, 0.1667, 0.2374], ["N", 0.3333, 0.5, 0.2374], ["N", 0.5, 0.8333, 0.2374], ["N", 0.5, 0.3333, 0.2374], ["N", 0.6667, 0.6667, 0.2374], ["N", 0.8333, 1.0, 0.2374], ["N", 0.6667, 0.1667, 0.2374], ["N", 0.8333, 0.5, 0.2374], ["N", 0.0, 0.8333, 0.2374], ["N", 1.0, 0.3333, 0.2374], ["H", 0.3333, 1.0, 0.2593], ["H", 0.1667, 0.1667, 0.2593], ["H", 0.3333, 0.5, 0.2593], ["H", 0.5, 0.8333, 0.2593], ["H", 0.6667, 0.6667, 0.2593], ["H", 0.6667, 0.1667, 0.2593], ["H", 0.8333, 0.5, 0.2593], ["H", 0.0, 0.8333, 0.2593], ["H", 1.0, 0.3333, 0.2593], ["Lu", 0.1712, 0.1881, 0.9332], ["Al", 0.1593, 0.5326, 0.734], ["O", 0.3166, 0.271, 0.8344], ["Lu", 0.6444, 0.6603, 0.6687], ["O", 0.87, 0.2893, 0.8065], ["O", 0.1867, 0.3332, 0.6451], ["Al", 0.2401, 0.9657, 0.7855], ["Al", 0.1494, 0.1565, 0.8206], ["O", 0.9803, 0.9245, 0.7389], ["O", 0.9972, 0.0423, 0.9616], ["O", 0.4936, 0.5032, 0.8631], ["O", 0.1549, 0.0696, 0.7893], ["O", 0.1285, 0.7773, 0.6446], ["Lu", 0.5632, 0.9546, 0.7745], ["Al", 0.7544, 0.2681, 0.9357], ["O", 0.9929, 0.53, 0.9621], ["Al", 0.7947, 0.8247, 0.7445], ["Al", 0.9894, 0.6797, 0.9455], ["O", 0.6487, 0.3192, 0.957], ["O", 0.3766, 0.8795, 0.9119], ["O", 0.7505, 0.7172, 0.7744], ["Al", 0.4206, 0.4705, 0.826], ["Al", 0.7754, 0.6214, 0.8005], ["O", 0.5249, 0.7685, 0.6888], ["O", 0.1532, 0.8297, 0.9624], ["O", 0.2438, 0.1877, 0.7384], ["O", 0.4115, 0.8162, 0.8078], ["O", 0.677, 0.9414, 0.9168], ["O", 0.7992, 0.1546, 0.957], ["O", 0.6081, 0.8182, 0.859], ["O", 0.9714, 0.1518, 0.7613], ["O", 0.2708, 0.742, 0.8614], ["O", 0.4907, 0.4938, 0.6426], ["O", 0.0256, 0.9776, 0.6434], ["Al", 0.0607, 0.857, 0.8375], ["O", 0.0617, 0.797, 0.8733], ["Al", 0.831, 0.6266, 0.7086], ["O", 0.5057, 0.9781, 0.6448], ["O", 0.1803, 0.6149, 0.7717], ["O", 0.3465, 0.2035, 0.9616], ["Al", 0.3445, 0.335, 0.6552], ["O", 0.2256, 0.9031, 0.8208], ["Al", 0.6759, 0.8181, 0.8918], ["O", 0.0291, 0.4944, 0.6447], ["Al", 0.6197, 0.4507, 0.8551], ["O", 0.6048, 0.6591, 0.912], ["O", 0.4026, 0.0305, 0.7693], ["Lu", 0.1284, 0.4963, 0.9329], ["Al", 0.2532, 0.3234, 0.7189], ["O", 0.1311, 0.698, 0.9183], ["O", 0.114, 0.8242, 0.767], ["O", 0.7386, 0.7207, 0.7132], ["O", 0.6287, 0.8005, 0.6397], ["O", 0.9614, 0.1046, 0.9124], ["Al", 0.3289, 0.1711, 0.8669], ["O", 0.3301, 0.0071, 0.8697], ["O", 0.5556, 0.0255, 0.8467], ["Al", 0.4558, 0.5636, 0.7543], ["Al", 0.0715, 0.8332, 0.7261], ["Al", 0.5993, 0.1659, 0.8711], ["O", 0.042, 0.2282, 0.819], ["O", 0.7203, 0.2026, 0.7589], ["Al", 0.3706, 0.8936, 0.8387], ["O", 0.2418, 0.9324, 0.7157], ["O", 0.5222, 0.272, 0.8663], ["Al", 0.7206, 0.6757, 0.9445], ["Al", 0.8453, 0.3613, 0.7751], ["O", 0.8189, 0.2172, 0.7046], ["Al", 0.2272, 0.8301, 0.8884], ["Al", 0.9255, 0.2766, 0.8428], ["Al", 0.32, 0.6358, 0.7977], ["O", 0.5689, 0.5183, 0.9622], ["O", 0.6159, 0.4949, 0.819], ["Al", 0.3953, 0.0457, 0.7306], ["O", 0.7735, 0.2835, 0.8598], ["Al", 0.5346, 0.378, 0.7119], ["O", 0.6213, 0.1528, 0.9099], ["Al", 0.1625, 0.647, 0.6622], ["Al", 0.2898, 0.8111, 0.9454], ["Al", 0.8969, 0.1502, 0.7946], ["Al", 0.6645, 0.1722, 0.7219], ["Al", 0.9987, 0.8204, 0.6561], ["O", 0.983, 0.4011, 0.7482], ["O", 0.849, 0.1656, 0.6424], ["O", 0.7898, 0.5325, 0.872], ["O", 0.3246, 0.6874, 0.6443], ["Al", 0.8845, 0.717, 0.8831], ["O", 0.9541, 0.6393, 0.7347], ["O", 0.1832, 0.1458, 0.888], ["O", 0.8515, 0.8593, 0.8834], ["O", 0.3577, 0.1975, 0.6425], ["Al", 0.4427, 0.514, 0.8987], ["O", 0.4668, 0.9579, 0.96], ["Al", 0.8797, 0.4355, 0.8791], ["O", 0.7359, 0.0042, 0.8046], ["O", 0.1626, 0.3522, 0.9573], ["Al", 0.0887, 0.0851, 0.7549], ["O", 0.2836, 0.477, 0.7374], ["O", 0.5214, 0.4635, 0.7416], ["O", 0.4175, 0.3624, 0.9163], ["O", 0.8267, 0.6901, 0.6435], ["O", 0.2892, 0.5348, 0.8319], ["O", 0.3816, 0.3578, 0.6925], ["O", 0.1538, 0.5884, 0.6987], ["O", 0.86, 0.0994, 0.8579], ["Al", 0.9405, 0.2375, 0.7311], ["Lu", 0.9959, 0.3082, 0.6673], ["Al", 0.4964, 0.8254, 0.6553], ["O", 0.53, 0.2159, 0.7184], ["Al", 0.5001, 0.3465, 0.9472], ["O", 0.9799, 0.7697, 0.6919], ["O", 0.2959, 0.6646, 0.9594], ["O", 0.9016, 0.7256, 0.8262], ["O", 0.853, 0.6763, 0.968], ["O", 0.8675, 0.5257, 0.786], ["Al", 0.9821, 0.0475, 0.8773], ["Al", 0.546, 0.9819, 0.9251], ["Al", 0.0301, 0.6446, 0.7685], ["O", 0.0575, 0.0136, 0.8439], ["O", 0.0804, 0.273, 0.7081], ["O", 0.0345, 0.4476, 0.8621], ["O", 0.529, 0.9896, 0.7252], ["O", 0.6909, 0.4812, 0.6931], ["O", 0.2839, 0.5237, 0.8961], ["O", 0.7305, 0.8362, 0.9602], ["Al", 0.2245, 0.564, 0.8634], ["O", 0.4155, 0.5431, 0.7912], ["O", 0.8933, 0.3925, 0.9147], ["Al", 0.5627, 0.8453, 0.7215], ["Al", 0.6908, 0.9759, 0.8417], ["Al", 0.8398, 0.0174, 0.9412], ["O", 0.4729, 0.7367, 0.7518], ["O", 0.8639, 0.6805, 0.9198], ["O", 0.7199, 0.9339, 0.7415]]}, "definitions": "The barrier for holes is the channel's valence edge less the insulator's, and that for electrons is the insulator's conduction edge less the channel's. By our own rule, the glass's valence edge passes over one filled level for every 20 anions, which in oxides usually puts it 0.2 to 0.7 eV under the highest, and with nitrogen can put it further. Its conduction edge passes over up to as many empty levels that are spread over fewer than ten atoms.", "run_times": ["r²SCAN and HSE06 on the channel's crystal (4 atoms): 11 s on 16 vCPUs (Intel Xeon).", "melt, quench and vibrations of the glass with PET-MAD, 6 runs (120 atoms): 3,182 to 3,355 s each on 4 vCPUs (AMD EPYC).", "r²SCAN relaxation of the glass in the DFT code, 6 runs (120 atoms): 124 to 582 s each on 16 vCPUs (AMD EPYC, Intel Xeon).", "levels of the glass in the DFT code, once with HSE06 and twice with dielectric-dependent PBE0, 6 runs (120 atoms): 195 to 368 s each on 16 vCPUs (AMD EPYC, Intel Xeon).", "melt and quench of the insulator on the channel with PET-MAD, 10 runs (302 atoms): 907 to 1,875 s each on 16 vCPUs (AMD EPYC, Intel Xeon).", "r²SCAN relaxation of the stack in the DFT code, 10 runs (392 atoms): 325 to 729 s each on 16 vCPUs (AMD EPYC, Intel Xeon)."]}